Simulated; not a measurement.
{"formula": "LaCuPb", "space_group": "P6_3/mmc", "property": "band gap", "method": {"name": "HSE06, without phonons or spin–orbit coupling, but for the values that name the coupling", "program": "dft", "known_error": "In our tests HSE06 closed several narrow gaps, of up to 0.3 eV, and an optical one of 0.75 eV. A zero can also be false where the real crystal has a lower symmetry."}, "notes": ["The remaining notes are on the crystal's structure and ground state.", "A real form can lie above another if it is made at high pressure or temperature. DFT can also misrank two forms, as r²SCAN puts rutile above anatase, and hcp Co above bcc."], "structure": {"cell": {"a": 4.641, "c": 8.328}, "sites": [["La", "2a", 0, 0, 0], ["Cu", "2c", "1/3", "2/3", 0.25], ["Pb", "2d", "1/3", "2/3", 0.75]], "relaxed_in": "r²SCAN", "starting_structure": "a calculated one from the Materials Project"}, "values": {"band_gap_eV": 0.0, "band_gap_with_spin_orbit_eV": 0.0}, "ground_state": {"method": "r²SCAN", "program": "dft", "energy_above_hull_meV_per_atom": 33, "band_gap_eV": 0.0, "band_gap_with_spin_orbit_eV": 0.0, "magnetic_order": "none"}, "notes_on_the_results": {"notes": ["When HSE06 is made self-consistent with spin–orbit coupling, there is still no gap.", "The remaining notes are on the crystal's structure and ground state.", "The crystal lies 33 meV per atom above another structure of this formula, one from Alexandria in space group F-43m.", "Spin–orbit coupling takes the ground state's density of states at the Fermi level from 0.16 to 0.19 per eV per atom."]}, "run_times": {"this_property": ["HSE06 single point (6 atoms, 144 k-points): 47 s on 16 vCPUs (AMD EPYC).", "r²SCAN+SOC single point with band energies (6 atoms, 196 k-points, with a search for the band edges over many further k-points): 10 s on 16 vCPUs (AMD EPYC).", "HSE06+SOC single point with band energies (6 atoms, 144 k-points, bands at 1 k-point): 7.4 min on 16 vCPUs (AMD EPYC).", "Together these used 2.2 vCPU-hours."]}}